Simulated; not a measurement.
{"formula": "BaSrNi2", "space_group": "Amm2", "property": "electric field gradients and quadrupole couplings", "method": {"name": "r²SCAN", "program": "our DFT code", "known_error": "In our tests on 74 crystals, none a known magnet or with a U, 83 quadrupole couplings lay typically 10% from the measured ones, but small ones can be far off, and in four salts with nearly degenerate d orbitals Fe's Mössbauer splittings were mostly 1.6 to 3 times too large."}, "notes": ["The gradients are for atoms at rest. Vzz is the tensor's principal value of largest size. A coupling is the size of eQVzz/h, for the isotope's tabulated quadrupole moment Q (Stone, IAEA, INDC(NDS)-0833, 2021). A site's number counts its element's sites in the structure's order.", "The gradients are those of the magnetic state, whose order, uneven filling of the orbitals or slight distortion can give a site a gradient or an asymmetry that the structure's symmetry forbids. Where it makes a site's atoms differ, the largest is given. An NQR line leaves out the hyperfine field of that order, which would split it."], "caution": "Some of these results are doubtful; see the notes after them.", "values": {"sites": {"Ba": {"Vzz_1e21_V_per_m2": -6.56, "asymmetry": 0.7, "Vzz_axis": "along b", "isotope": "137Ba", "quadrupole_coupling_size_MHz": 37.4, "highest_NQR_line_MHz": 20.2}, "Sr": {"Vzz_1e21_V_per_m2": -5.03, "asymmetry": 0.29, "isotope": "87Sr", "quadrupole_coupling_size_MHz": 37.1, "highest_NQR_line_MHz": 6.15}, "Ni1": {"Vzz_1e21_V_per_m2": 1.54, "asymmetry": 0.7, "isotope": "61Ni", "quadrupole_coupling_size_MHz": 6.03, "highest_NQR_line_MHz": 3.25}, "Ni2": {"Vzz_1e21_V_per_m2": 1.37, "asymmetry": 0.13, "isotope": "61Ni", "quadrupole_coupling_size_MHz": 5.35, "highest_NQR_line_MHz": 2.68}}}, "structure": {"cell": {"a": 4.25, "b": 4.517, "c": 11.561}, "sites": [["Ba", "2a", 0, 0, 0], ["Sr", "2b", 0.5, 0, 0.2762], ["Ni", "2a", 0, 0, 0.6829], ["Ni", "2b", 0.5, 0, 0.6099]], "relaxed_in": "r²SCAN", "starting_structure": "a calculated one from the Alexandria database"}, "ground_state": {"method": "r²SCAN", "program": "our DFT code", "energy_above_hull_meV_per_atom": 108, "magnetic_order": "antiferromagnetic", "kind_of_order_is_decided_in_this_method": false}, "notes_on_the_results": {"notes": ["The gradient at Ni1 and Ni2 is less sure than the known error says. In our repeats of gradients over 0.3 × 10²¹ V/m² that passed our other checks, our DFT code's and VASP's sizes differed by over a quarter at 17 of 48 sites of Ni and 12 of 44 of Ir, against 4% of all others.", "At Sr, Ni1 and Ni2, a coarser mesh of k-points may change the gradient by up to a quarter, or by 0.04 × 10²¹ V/m² where it is small.", "The remaining notes are on the crystal's structure and ground state.", "The magnetic order is undecided, since the lowest states are too close to rank with confidence. Only some starts reach its moments, and DFT often gives such a metal moments that the real one lacks, so this one's may not be real."]}, "run_times": {"this_property": ["Our DFT code, r²SCAN single point with electric field gradients, 2 runs (8 atoms, spin-polarised): 77 s (800 k-points) and 2.1 min (1,820 k-points) on 16 vCPUs (AMD EPYC)."]}}